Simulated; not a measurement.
{"formula": "Na2ZnGe", "space_group": "Cmcm", "property": "band gap", "method": {"name": "HSE06, without phonons or spin–orbit coupling", "program": "dft", "known_error": "In our tests HSE06 closed several narrow gaps, of up to 0.3 eV, and an optical one of 0.75 eV. A zero can also be false where the real crystal has a lower symmetry."}, "caution": "The crystal's structure or ground state is in some doubt; see the notes after the results.", "values": {"band_gap_eV": 0.0}, "structure": {"cell": {"a": 9.146, "b": 7.387, "c": 5.43}, "sites": [["Na", "8g", 0.1743, 0.3579, 0.25], ["Zn", "4a", 0, 0, 0], ["Ge", "4c", 0, 0.7316, 0.25]], "relaxed_in": "r²SCAN", "starting_structure": "a measured one from the Crystallography Open Database"}, "ground_state": {"method": "r²SCAN", "program": "dft", "energy_above_hull_meV_per_atom": 0, "band_gap_eV": 0.0, "magnetic_order": "none"}, "notes_on_the_results": {"notes": ["The valence and conduction bands overlap, by at least 0.11 eV.", "The remaining notes are on the crystal's structure and ground state.", "Learned potentials relaxed some other structures of this formula and put them higher, and DFT didn't calculate them, so one may still be lower."]}, "run_times": {"this_property": ["HSE06 single point with band energies (8 atoms, 105 k-points, bands at 7 k-points): 88 s on 16 vCPUs (AMD EPYC)."]}}